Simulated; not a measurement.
{"formula": "NaNbF5", "space_group": "C2/c", "property": "orbital make-up of the electronic states", "method": {"name": "r²SCAN, with Löwdin's projections of the states", "program": "our DFT code", "known_error": "In our tests on 61 crystals, our DFT code and VASP agreed within 0.05 eV on a centre and 1 point on a share nine times in ten, but another choice of orbitals often changes a share by 10 to 60% of itself, and typically moves a centre by 0.1 eV, or by 0.3 for an early metal's d and 0.7 for a metal's p."}, "notes": ["Our DFT code projects the states on free atoms' orbitals, made orthogonal by Löwdin's method, and our own script averages over energy, so counts and shares are approximate.", "A shell's centre is the mean energy of the middle 80% of its filled states, over all its element's atoms, and its marks are the means around their 10% and 90% points. Its count includes its share of the bonds, so a formally empty shell has one too.", "What a shell has below the lowest energy that is counted, as in the 2s bands of N, O and F, is left out, so its count can be short.", "Energies are from the valence-band top, and states are counted down to −12 eV. A shell may have gaps between its marks, so its centre is a mean and needn't be a level. Weight in a distant band can pull a mark far out, and the centre too.", "The shares of the highest filled and the lowest empty state are means over any states that are degenerate with them. Those within 0.3 eV can differ, since a flatter band nearby can outweigh that state.", "The rest of the states lies in shells that aren't named, such as most elements' outer s, or in no orbital, as between the atoms. Most metals' empty p shells aren't projected on, so their neighbours' counts and shares take in part of that weight.", "The remaining notes are on the crystal's structure and ground state.", "r²SCAN can choose the wrong magnetic order, or give one to a crystal that really has none."], "caution": "The crystal's structure or ground state is in some doubt; see the notes after the results.", "values": {"filled_shells": {"Nb 4d": {"electrons_per_atom": 2.5, "centre_eV": -5.43, "lower_mark_eV": -8.5, "upper_mark_eV": 0.0}, "F 2p": {"electrons_per_atom": 5.6, "centre_eV": -6.36, "lower_mark_eV": -8.1, "upper_mark_eV": -5.2}}, "shares_within_0.3_eV_of_the_valence_band_top_percent": {"Nb 4d": 77, "F 2p": 18, "the rest": 4}, "shares_within_0.3_eV_of_the_conduction_band_bottom_percent": {"Nb 4d": 78, "F 2p": 18, "the rest": 4}, "shares_of_the_highest_filled_state_percent": {"Nb 4d": 75, "F 2p": 20, "the rest": 5}, "shares_of_the_lowest_empty_state_percent": {"Nb 4d": 80, "F 2p": 17, "the rest": 3}, "other_spins_edge_below_the_valence_band_top_eV": 4.87, "other_spins_edge_above_the_conduction_band_bottom_eV": 0.48, "top_and_bottom_have_opposite_spins": false}, "structure": {"cell": {"a": 9.09, "b": 6.68, "c": 7.917, "beta": 114.48}, "sites": [["Na", "4e", 0, 0.4741, 0.25], ["Nb", "4a", 0, 0, 0], ["F", "4e", 0, 0.0877, 0.25], ["F", "8f", 0.0212, 0.2914, 0.9696], ["F", "8f", 0.2286, 0.0396, 0.6236]], "relaxed_in": "r²SCAN", "starting_structure": "a calculated one from the Alexandria database"}, "ground_state": {"method": "r²SCAN", "program": "our DFT code", "energy_above_hull_meV_per_atom": 54, "magnetic_order": "ferromagnetic", "kind_of_order_is_decided_in_this_method": false}, "notes_on_the_results": {"notes": ["The remaining notes are on the crystal's structure and ground state.", "The crystal's relaxation moved far from the starting structure.", "The magnetic order is undecided, since the lowest states are too close to rank with confidence.", "Without a U, the gap in r²SCAN of a compound with moments on an open d shell can be several times too narrow."]}, "run_times": {"this_property": ["Our DFT code, r²SCAN single point with density of states (14 atoms, 144 k-points, 968-point k-mesh for the density of states, spin-polarised): 67 s on 16 vCPUs (Intel Xeon)."]}}